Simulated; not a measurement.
{"formula": "SrAlSi2", "space_group": "P-3m1", "property": "plasma frequency and Fermi velocity", "method": {"name": "r²SCAN", "program": "The DFT code and BoltzTraP2 26.3.1", "known_error": "In our tests on 28 metals, its plasma frequencies missed the measured ones by 13% in the median and were mostly too high, most of all in the magnets Fe and FeSn, at 1.7 and 2.6 times the measured."}, "notes": ["BoltzTraP2 interpolated the bands from 362 irreducible k-points. The sums over the Fermi surface are at 300 K, without spin–orbit coupling. The plasma frequency is Drude's, unscreened. All electrons are taken to have one mean free path λ, which isn't calculated. Correlations that make electrons heavier are left out."], "structure": {"cell": {"a": 4.116, "c": 12.49}, "sites": [["Sr", "2c", 0, 0, 0.2003], ["Al", "2d", "1/3", "2/3", 0.4264], ["Si", "2d", "1/3", "2/3", 0.0303], ["Si", "2d", "1/3", "2/3", 0.6336]], "relaxed_in": "r²SCAN", "starting_structure": "a calculated one, made by putting other elements into a structure from the Materials Project or the Crystallography Open Database and relaxing it with the learned potential PET-OMat"}, "values": {"plasma_frequency_eV": 2.31, "rms_fermi_velocity_1e5_m_per_s": 5.5, "resistivity_times_mean_free_path_1e-16_ohm_m2": 54.5, "lowest_plasma_frequency_eV": 1.69, "highest_plasma_frequency_eV": 2.56, "resistivity_times_mean_free_path_along_best_axis_1e-16_ohm_m2": 44.9, "resistivity_times_mean_free_path_along_worst_axis_1e-16_ohm_m2": 94.8}, "ground_state": {"method": "r²SCAN", "program": "dft", "energy_above_hull_meV_per_atom": 14, "magnetic_order": "none"}, "notes_on_the_results": {"notes": ["The plasma frequency is 2.56 eV in the ab plane and 1.69 along c, with a root mean square of 2.31. On their own k-mesh, these sums have 0.15 states per eV and atom at the Fermi level.", "The resistivity times λ is 44.9 × 10⁻¹⁶ Ω m² in the ab plane and 94.8 along c, with a harmonic mean of 54.5."]}, "run_times": {"this_property": ["r²SCAN single point with band energies (8 atoms, 400 k-points, bands at 58 k-points): 18 s on 4 vCPUs (AMD EPYC).", "r²SCAN single point with band energies, 4 runs (8 atoms, 400 k-points): from 6 s (bands at 152 k-points) to 10 s (bands at 320 k-points) on 16 vCPUs (AMD EPYC), summing to 32 s.", "BoltzTraP2, band interpolation and Boltzmann transport, 3 runs (8 atoms, 5 bands): from 4 s (58 irreducible k-points) to 4 s (362 irreducible k-points) on 4 vCPUs (AMD EPYC), summing to 12 s.", "Together these used 11 vCPU-minutes."]}}